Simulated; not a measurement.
{"formula": "Pr2Mn2O3Se2", "space_group": "I4/mmm", "property": "orbital make-up of the electronic states", "method": {"name": "r²SCAN, with Löwdin's projections of the states", "program": "our DFT code", "known_error": "In our tests on 61 crystals, our DFT code and VASP agreed within 0.05 eV on a centre and 1 point on a share nine times in ten, but another choice of orbitals often changes a share by 10 to 60% of itself, and typically moves a centre by 0.1 eV, or by 0.3 for an early metal's d and 0.7 for a metal's p."}, "notes": ["Our DFT code projects the states on free atoms' orbitals, made orthogonal by Löwdin's method, and our own script averages over energy, so counts and shares are approximate.", "A shell's centre is the mean energy of the middle 80% of its filled states, over all its element's atoms, and its marks are the means around their 10% and 90% points. Its count includes its share of the bonds, so a formally empty shell has one too.", "What a shell has below the lowest energy that is counted, as in the 2s bands of N, O and F, is left out, so its count can be short.", "Energies are from the valence-band top, and states are counted down to −12 eV. A shell may have gaps between its marks, so its centre is a mean and needn't be a level. Weight in a distant band can pull a mark far out, and the centre too.", "The shares of the highest filled and the lowest empty state are means over any states that are degenerate with them. Those within 0.3 eV can differ, since a flatter band nearby can outweigh that state.", "The rest of the states lies in shells that aren't named, such as most elements' outer s, or in no orbital, as between the atoms. Most metals' empty p shells aren't projected on, so their neighbours' counts and shares take in part of that weight.", "The d shell of Pr is wide enough to take in part of the neighbours' states, so its weight in the filled states can be too high.", "These states are calculated without spin–orbit coupling, which would split Se 4p.", "The remaining notes are on the crystal's structure and ground state.", "Pr is calculated as trivalent, with its 4f electrons held in the core, so their moment and levels are left out. Its PAW file is pslibrary's, regenerated with an added f projector that was set by agreement with VASP.", "Pr's filled 4f level can really lie above the anions' bands, and narrow the gap greatly.", "r²SCAN can choose the wrong magnetic order, or give one to a crystal that really has none."], "caution": "The crystal's structure or ground state is in some doubt; see the notes after the results.", "values": {"filled_shells": {"Pr 5d": {"electrons_per_atom": 1.3, "centre_eV": -4.04, "lower_mark_eV": -5.0, "upper_mark_eV": -2.4}, "Mn 3d": {"electrons_per_atom": 5.3, "centre_eV": -3.21, "lower_mark_eV": -5.3, "upper_mark_eV": -1.3}, "O 2p": {"electrons_per_atom": 4.9, "centre_eV": -4.01, "lower_mark_eV": -6.0, "upper_mark_eV": -2.3}, "Se 4p": {"electrons_per_atom": 4.9, "centre_eV": -3.12, "lower_mark_eV": -5.1, "upper_mark_eV": -1.2}}, "shares_within_0.3_eV_of_the_valence_band_top_percent": {"Mn 3d": 42, "Se 4p": 27, "O 2p": 19, "Pr 5d": 5, "the rest": 7}, "shares_within_0.3_eV_of_the_conduction_band_bottom_percent": {"Mn 3d": 72, "Pr 5d": 9, "Se 4p": 2, "O 2p": 2, "the rest": 16}, "shares_of_the_highest_filled_state_percent": {"Mn 3d": 40, "Se 4p": 29, "O 2p": 19, "Pr 5d": 6, "the rest": 6}, "shares_of_the_lowest_empty_state_percent": {"Mn 3d": 62, "Pr 5d": 14, "O 2p": 2, "Se 4p": 1, "the rest": 22}}, "structure": {"cell": {"a": 4.085, "c": 19.135}, "sites": [["Pr", "4e", 0, 0, 0.1874], ["Mn", "4c", 0, 0.5, 0], ["O", "2a", 0, 0, 0], ["O", "4d", 0, 0.5, 0.25], ["Se", "4e", 0, 0, 0.4001]], "relaxed_in": "r²SCAN", "starting_structure": "a calculated one from the Materials Project"}, "ground_state": {"method": "r²SCAN", "program": "our DFT code", "energy_above_hull_meV_per_atom": 0, "magnetic_order_without_4f_moments": "antiferromagnetic"}, "notes_on_the_results": {"notes": ["The remaining notes are on the crystal's structure and ground state.", "Without a U, the gap in r²SCAN of a compound with moments on an open d shell can be several times too narrow."]}, "run_times": {"this_property": ["Our DFT code, r²SCAN single point with density of states (9 atoms, 7×7×7 k-mesh, 14×14×14 k-mesh for the density of states, spin-polarised): 45 s on 16 vCPUs (AMD EPYC)."]}}